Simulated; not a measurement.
{"formula": "YAg3", "space_group": "Pm-3n", "property": "plasma frequency and Fermi velocity", "method": {"name": "r²SCAN", "program": "The DFT code and BoltzTraP2 26.3.1", "known_error": "In our tests on 28 metals, its plasma frequencies missed the measured ones by 13% in the median and were mostly too high, most of all in the magnets Fe and FeSn, at 1.7 and 2.6 times the measured."}, "notes": ["BoltzTraP2 interpolated the bands from 60 irreducible k-points. The sums over the Fermi surface are at 300 K, without spin–orbit coupling. The plasma frequency is Drude's, unscreened. All electrons are taken to have one mean free path λ, which isn't calculated. Correlations that make electrons heavier are left out."], "structure": {"cell": {"a": 5.43}, "sites": [["Y", "2a", 0, 0, 0], ["Ag", "6c", 0.25, 0, 0.5]], "relaxed_in": "r²SCAN", "starting_structure": "a calculated one from the Alexandria database"}, "values": {"plasma_frequency_eV": 2.5, "rms_fermi_velocity_1e5_m_per_s": 9.48, "resistivity_times_mean_free_path_1e-16_ohm_m2": 75.0}, "ground_state": {"method": "r²SCAN", "program": "dft", "energy_above_hull_meV_per_atom": 29, "magnetic_order": "none"}, "notes_on_the_results": {"notes": ["On their own k-mesh, these sums have 0.053 states per eV and atom at the Fermi level.", "The remaining notes are on the crystal's structure and ground state.", "Another structure of this formula, one built by analogy with a form of YAu₃, in space group Pmmn, lies 17 meV per atom below the crystal."]}, "run_times": {"this_property": ["r²SCAN single point with band energies, 2 runs (8 atoms, 7×7×7 k-mesh): 11 s (bands at 28 k-points) and 15 s (bands at 60 k-points) on 4 vCPUs (Intel Xeon).", "r²SCAN single point with band energies (8 atoms, 7×7×7 k-mesh, bands at 320 k-points): 10 s on 16 vCPUs (Intel Xeon).", "BoltzTraP2, band interpolation and Boltzmann transport, 2 runs (8 atoms, 5 bands): 8 s (60 irreducible k-points) and 9 s (28 irreducible k-points) on 4 vCPUs (AMD EPYC).", "Together these used 5.5 vCPU-minutes."]}}